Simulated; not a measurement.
{"formula": "CeTe", "space_group": "Fm-3m", "property": "orbital make-up of the electronic states", "method": {"name": "r²SCAN+rVV10, with Löwdin's projections of the states", "program": "our DFT code", "known_error": "In our tests on 61 crystals, our DFT code and VASP agreed within 0.05 eV on a centre and 1 point on a share nine times in ten, but another choice of orbitals often changes a share by 10 to 60% of itself, and typically moves a centre by 0.1 eV, or by 0.3 for an early metal's d and 0.7 for a metal's p."}, "notes": ["Our DFT code projects the states on free atoms' orbitals, made orthogonal by Löwdin's method, and our own script averages over energy, so counts and shares are approximate.", "A shell's centre is the mean energy of the middle 80% of its filled states, over all its element's atoms, and its marks are the means around their 10% and 90% points. Its count includes its share of the bonds, so a formally empty shell has one too.", "Energies are from the Fermi level, and states are counted down to −12 eV, or −17 for Ce 5d, Te 5s and Te 5p. A shell may have gaps between its marks, so its centre is a mean and needn't be a level. Weight in a distant band can pull a mark far out, and the centre too.", "Densities of states are of both spins, and are converged to about 5%, except beside narrow peaks and in dips. Those at the Fermi level are averaged over about 0.1 eV, so beside a steep edge they take in its tail.", "The rest of the states lies in shells that aren't named, such as most elements' outer s, or in no orbital, as between the atoms. Most metals' empty p shells aren't projected on, so their neighbours' counts and shares take in part of that weight.", "The d shell of Ce is wide enough to take in part of the neighbours' states, so its weight in the filled states and at the Fermi level can be too high.", "These states are calculated without spin–orbit coupling, which would split Ce 4f and Te 5p.", "The remaining notes are on the crystal's structure and ground state.", "r²SCAN leaves the 4f electron of trivalent Ce at the Fermi level, which can make an insulator a metal. A partly filled 4f shell has several states in r²SCAN, and a calculation can end in one that is up to 0.1 eV per atom above the lowest.", "r²SCAN+rVV10 can give a metal moments that are too large, or that the real one lacks, and can choose the wrong order."], "caution": "The crystal's structure or ground state is in some doubt; see the notes after the results.", "structure": {"cell": {"a": 6.407}, "sites": [["Ce", "4a", 0, 0, 0], ["Te", "4b", 0.5, 0.5, 0.5]], "relaxed_in": "r²SCAN+rVV10", "starting_structure": "a measured one from the Crystallography Open Database"}, "values": {"filled_shells": {"Ce 5d": {"electrons_per_atom": 2.1, "centre_eV": null, "lower_mark_eV": null, "upper_mark_eV": -0.3}, "Ce 4f": {"electrons_per_atom": 1.3, "centre_eV": -0.62, "lower_mark_eV": -1.7, "upper_mark_eV": -0.2}, "Te 5s": {"electrons_per_atom": 1.6, "centre_eV": -12.26, "lower_mark_eV": -12.5, "upper_mark_eV": -12.0}, "Te 5p": {"electrons_per_atom": 4.4, "centre_eV": -4.0, "lower_mark_eV": -5.0, "upper_mark_eV": -3.3}}, "states_at_the_fermi_level_per_eV_per_atom": 1.01, "mean_states_per_eV_per_atom_in_ranges_from_the_fermi_level": {"−1.5 to 0 eV": 0.66, "−0.3 to 0 eV": 0.76, "0 to 0.3 eV": 2.37, "0 to 1.5 eV": 3.93}, "shares_at_the_fermi_level_percent": {"Ce 4f": 50, "Ce 5d": 42, "Te 5p": 3, "the rest": 5}, "states_at_the_fermi_level_per_eV_per_atom_of_its_element": {"Ce 5d": 0.85, "Ce 4f": 1.01, "Te 5s": 0.003, "Te 5p": 0.056}}, "ground_state": {"method": "r²SCAN+rVV10", "program": "our DFT code", "energy_above_hull_meV_per_atom": 0, "magnetic_order": "ferromagnetic"}, "notes_on_the_results": {"notes": ["Part of Ce 5d lies far down, among the s bands, which pull its lower mark down to −8.6 eV, and can pull its centre too, which comes out at −3.10 eV, so neither is given as a value.", "Within 1.5 eV of the Fermi level the density of states, per eV and atom and averaged over about 0.1 eV, is highest (8.10) at +1.35 eV. Within 1.5 eV of the Fermi level it is lowest (0.049) at the lower end of that range.", "The remaining notes are on the crystal's structure and ground state.", "A distortion to a lower symmetry strains the crystal by up to 0.3%, which is averaged out in the structure that is given.", "Spin–orbit coupling takes the ground state's density of states at the Fermi level from 1.01 to 1.99 per eV per atom. So large a change may come from a sharp peak, and is then unreliable."]}, "run_times": {"this_property": ["Our DFT code, r²SCAN+rVV10 single point with density of states (2 atoms, 11×11×11 k-mesh, 20×20×20 k-mesh for the density of states, spin-polarised): 21 s on 16 vCPUs (AMD EPYC)."]}}